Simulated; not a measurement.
{"formula": "CsTmCdTe3", "space_group": "Cmcm", "property": "relaxed structure and ground state", "method": {"name": "r²SCAN+D3", "program": "our DFT code", "in_general": "The crystal is relaxed with density functional theory in our DFT code, a plane-wave PAW code, using r²SCAN+D3, with spin. That is r²SCAN, a meta-GGA functional, with the D3(BJ) correction for dispersion forces. DFT starts from a learned potential's guess (PET-MAD or PET-OMat) where that lies near the starting structure, and from the starting structure too where the guess goes far. A few collinear magnetic orders are tried wherever a moment survives, and the relaxation keeps the starting symmetry unless such an order lowers it. All this is at 0 K, for perfectly ordered crystals, without zero-point energy, spin–orbit coupling or a Hubbard U. D3 adds an attraction between pairs of atoms, whose strength goes by their elements and their numbers of neighbours. It is used with Becke–Johnson damping and without its three-body term. D4 has one, but its pair terms differ too, since they depend on charges and have other fitted numbers. In the binding between layers, chains or molecules, that difference outweighed the triples in about half of 38 crystals that we compared. For some elements the pairs' strength can change abruptly with the number of neighbours, which put steps of up to 75 meV per atom in the energies of their measured crystals as we scaled the cells. Such steps turned up with Cr, Mn, Fe, Co, Ni, Ge, Mo, Tc, Ru, Pd, In, Sn, W, Re, Tl and Pb, though seldom with some of them.", "caveats": ["Tm's empty 4f level may really lie below the conduction band, and narrow the gap.", "Holding 4f in the core leaves false steps in formation energy. Beyond La's own error against measurement, our sesquioxides in plain r²SCAN are bound too weakly by 0.4 eV for each Pr, 0.25 for Nd and 0.1 for Sm, and too strongly by up to 0.1 for Tb to Er and 0.2 for Tm.", "The steps are smaller in alloys. The energy above competing phases mostly cancels these steps. A frozen 4f shell overstates the lanthanides' contraction. In our r²SCAN tests against measured cells, insulators' volumes were typically 2% too large with Pr or Nd and 1 to 2% too small with Dy to Tm, against 0.5% too large with Y, La or Lu.", "Spin–orbit coupling, which is left out, may narrow this gap. In our tests on 257 tellurides, pooled over methods from PBE and r²SCAN to hybrids and G₀W₀, it took 0.2 eV off the gap in the median, and up to 0.6.", "Our PAW files hold the 4f electrons of Tm in the core, as those of a trivalent ion, so its 4f moments and levels are left out unless a method treats that shell by name."]}, "notes": ["Tm is calculated as trivalent, with its 4f electrons held in the core, so their moment and levels are left out. Its PAW file is pslibrary's, regenerated by Quantum ESPRESSO 7.5's atomic code with an added f projector that was set by agreement with VASP.", "Holding 4f in the core leaves false steps in formation energy. Beyond La's own error against measurement, our sesquioxides in plain r²SCAN are bound too weakly by 0.4 eV for each Pr, 0.25 for Nd and 0.1 for Sm, and too strongly by up to 0.1 for Tb to Er and 0.2 for Tm. Gd's and Lu's, with 4f in the valence, are 0.15 and 0.2 too weak on that scale. The steps are smaller in alloys. The energy above competing phases mostly cancels these steps. A frozen 4f shell overstates the lanthanides' contraction. In our r²SCAN tests against measured cells, insulators' volumes were typically 2% too large with Pr or Nd and 1 to 2% too small with Dy to Tm, against 0.5% too large with Y, La or Lu. Tm's empty 4f level may really lie below the conduction band, and narrow the gap."], "values": {"volume_Å3_per_atom": 36.48, "density_g_per_cm3": 6.05, "formation_energy_eV_per_atom": -1.276, "band_gap_eV": 1.89, "least_direct_gap_eV": 1.93, "magnetic_order_without_4f_moments": "none"}, "structure": {"cell": {"a": 4.456, "b": 16.802, "c": 11.694}, "sites": [["Cs", "4c", 0, 0.251, 0.25], ["Tm", "4a", 0, 0, 0], ["Cd", "4c", 0, 0.5415, 0.25], ["Te", "4c", 0, 0.9364, 0.25], ["Te", "8f", 0, 0.3772, 0.543]], "relaxed_in": "r²SCAN+D3", "starting_structure": "a measured one from the Crystallography Open Database", "before_relaxation": {"space_group": "Cmcm", "cell": {"a": 4.457, "b": 16.824, "c": 11.696}, "sites": [["Cs", "4c", 0, 0.2519, 0.25], ["Tm", "4a", 0, 0, 0], ["Cd", "4c", 0, 0.5409, 0.25], ["Te", "4c", 0, 0.9363, 0.25], ["Te", "8f", 0, 0.3774, 0.5439]]}}, "measured": ["Measured at an unlisted temperature: a = 4.457 Å, b = 16.824 Å and c = 11.696 Å (Liu et al., Inorganic Chemistry, 2008; COD 4304180). The relaxed volume is 0.2% smaller. In the measured cell, the relaxed fractional coordinates put every atom within 0.02 Å of its measured place."], "notes_on_the_results": {"notes": ["Relaxed CsTmCdTe₃: space group Cmcm, 12 atoms in the primitive cell, 36.48 Å³ per atom, 6.05 g/cm³", "Neighbours: Cs has 8 Te (2 at 3.83, 4 at 3.93 and 2 at 4.03 Å). Tm has 6 Te (4 at 3.08 and 2 at 3.11 Å) [TmTe₆ octahedron, angles 86 to 94°]. Cd has 4 Te (2 at 2.78 and 2 at 2.84 Å) [CdTe₄ tetrahedron, angles 103 to 121°]. Te1 has 2 Cd at 2.84 Å, 2 Tm at 3.11 Å and 2 Cs at 3.83 Å. Te2 has 1 Cd at 2.78 Å, 2 Tm at 3.08 Å and 3 Cs (2 at 3.93 and 1 at 4.03 Å). The shortest Tm–Cd distance is 3.74 Å.", "Formation energy: −1.276 eV per atom, from bcc Cs (space group Im-3m), hcp Tm (space group P6_3/mmc, with weak ferromagnetic 5d moments in r²SCAN+D3), hcp Cd (space group P6_3/mmc) and trigonal Te (space group P3_121).", "Magnetism: no moments survive from a start with parallel spins. Tm's 4f moment is left out, since its 4f electrons are held in the core.", "Band gap (r²SCAN+D3): 1.89 eV, indirect, from Γ to the zone-boundary point k = (0, 1, 0). The least direct gap is 1.93 eV, at Γ. Spin–orbit coupling, which is left out, may narrow this gap. In our tests on 257 tellurides, pooled over methods from PBE and r²SCAN to hybrids and G₀W₀, it took 0.2 eV off the gap in the median, and up to 0.6. Here k is in the reciprocal axes of the conventional cell."]}, "run_times": {"this_calculation": ["Our DFT code, r²SCAN+D3 single point (12 atoms, 24 k-points, spin-polarised): 41 s on 4 vCPUs (Intel Xeon).", "Our DFT code, r²SCAN+D3 relaxation (12 atoms, 24 k-points, 7 steps): 88 s on 4 vCPUs (Intel Xeon).", "Our DFT code, r²SCAN+D3 relaxation (12 atoms, 120 k-points, 2 steps): 7 s on 16 vCPUs (AMD EPYC).", "Our DFT code, r²SCAN+D3 single point with band energies (12 atoms, 24 k-points, bands at 48 k-points): 9 s on 16 vCPUs (AMD EPYC).", "Our DFT code, r²SCAN+D3 single point with band energies (12 atoms, 24 k-points, bands at 8 k-points): 12 s on 4 vCPUs (AMD EPYC).", "s-dftd3, D3 dispersion energies at several volumes (12 atoms): 1 s on 4 vCPUs (AMD EPYC).", "Together these used 14 vCPU-minutes."]}}